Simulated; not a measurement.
{"material": "amorphous SiO₂/largely crystalline HfO₂ with an oxide layer of 75% Ba and 25% Tb", "family": "dipole layers between amorphous silica and largely crystalline hafnia", "design": {"dopant": "Tb", "codopant": "Ba", "share": 75}, "added_cations_1e14_per_cm2": {"Ba": 5.44, "Tb": 1.81}, "method": "Learned potentials made this structure. NEP89 quenched the two films, and PET-MAD relaxed them, and then, with every mass set to 25 u, melted the middle of the stack at 5000 K, held it at 3200 K for 4.5 ps, cooled it to 1400 K in 9 ps and then to 100 K, and relaxed it. r²SCAN in our DFT code at 500 eV (PAW, Γ point, dipole correction) then relaxed it for up to 12 steps, towards 0.12 eV/Å. Atoms tagged 0 stayed where the potentials put them, and those tagged 2 moved as one body. The undoped stacks' and crystalline oxides' values were calculated beforehand in our DFT code, with the same PAW files. A threshold shift is the vacuum step of a blank, which is the same stack with a layer of HfO₂, less this stack's. The learned potential is poor for open 4f shells, so it melted Y in place of Tb, and only the DFT relaxation tells the two apart. There Tb is trivalent, with its 4f electrons held in the core, so their levels are left out of the gap.", "check_against_measurements": "This method missed its check: for six elements, differences between mean shifts were 0.32 V off, where 0.25 was allowed and predicting no change gives 0.44. That supports a large change's direction, and not its size. The other quantities are unchecked. No measured shift was compared for Ba. No measured shift was compared for Tb.", "limits": "There is no silicon channel, gate metal or fixed charge, and the layer was put at the interface by hand. The potentials have no explicit long-range electrostatics. PET-MAD's energies favour large dipoles more than r²SCAN's do, so it probably exaggerates differences between layers. The slab's free faces can set its gap. The melt's height is fixed by an assumed volume for each oxide, which the added thickness mostly repeats.", "note": "This is one small glass. Its step scatters from glass to glass by 0.6 to 1.2 V, depending on the layer, so only the mean of many is a prediction. A state's shares are as our DFT code divides it among the atoms, and another division would give other shares.", "caution": "Some of these results are doubtful; see the notes after them.", "zero_of_the_shifts": "The blank only adds HfO₂ to HfO₂, which should shift nothing, yet its vacuum step lies 0.26 ± 0.05 V from that of the stack with no layer, for an unknown cause. So the zero of these shifts is unsure by about that much, and those from the blank were mostly more negative than the measured ones.", "threshold_shift_of_all_cells_V": {"mean": -1.059, "standard_error": 0.084, "cells": 127, "mean_from_the_stack_with_no_layer": -0.798}, "r2SCAN": {"vacuum_step_hafnia_less_silica_eV": 0.321, "slab_gap_eV": 3.955, "highest_filled_state_shares": {"O": 0.94, "Si": 0.0, "Hf": 0.04, "Ba": 0.01, "Tb": 0.01}, "lowest_empty_state_shares": {"O": 0.73, "Si": 0.24, "Hf": 0.0, "Ba": 0.03, "Tb": 0.0}, "threshold_shift_V": -1.337, "largest_force_left_eV_per_angstrom": 0.119, "dopants": {"Ba": {"effective_coordination_number": 5.87, "oxygen_bond_angstrom": 2.712, "share_of_its_oxygens_on_Si": 0.58, "share_of_its_oxygens_on_Hf": 0.48}, "Tb": {"effective_coordination_number": 6.06, "oxygen_bond_angstrom": 2.279, "share_of_its_oxygens_on_Si": 0.15, "share_of_its_oxygens_on_Hf": 0.92}}, "Si_O_Si_bridges": 41, "oxygens_on_one_Si": 14, "O_O_bonds": 0}, "structure_from_the_learned_potentials": {"cell_angstrom": [10.5, 10.5, 30.0], "elements": "O Si O O O Si Si Si Si O O Si O O O O Si O O O O O O Si O Si O O O O O Si O O O O Si O O Si O O Si O Si Si O O O Si Si Si Si O Si Si O Si O O O Si Si O O O O O O O O O O Hf O O O Hf Hf Hf O O O Hf O O O O Hf Hf Hf Hf O Hf Hf O O O O O Hf Hf O O O Hf Hf Hf O O O O O O O Hf O O O O O O O Hf O O Hf Hf Hf O O Hf O O O O Hf O O O O O O Hf Ba O Ba O O Ba O Ba O Tb O O Tb O O Ba Ba", "tags": "10011101111111000001100011010111011110101011100001010001110100000111000122221112212121111111212211222121222122221112111221121212211122112211221211111111111111111", "positions_angstrom": [[4.334, 10.212, 12.301], [4.524, 10.298, 6.104], [1.972, 4.996, 6.65], [3.209, 0.099, 9.999], [8.933, 1.306, 17.654], [9.311, 6.037, 15.005], [3.104, 3.962, 7.22], [1.603, 8.739, 15.356], [5.691, 9.685, 11.555], [0.715, 8.055, 10.977], [3.864, 4.112, 11.747], [1.749, 8.276, 12.289], [2.684, 1.83, 11.896], [7.32, 2.663, 10.145], [4.598, 0.019, 7.742], [3.506, 0.895, 5.44], [0.924, 6.164, 7.115], [7.426, 4.479, 6.497], [9.435, 8.549, 8.814], [4.868, 4.166, 16.177], [6.325, 0.604, 11.04], [1.912, 10.171, 7.045], [0.801, 6.593, 8.684], [9.848, 1.529, 6.448], [3.051, 9.491, 15.272], [0.641, 4.379, 13.6], [3.828, 8.836, 5.879], [1.704, 9.943, 12.214], [4.62, 3.964, 6.553], [0.342, 5.389, 14.859], [6.842, 5.393, 10.792], [10.342, 7.447, 9.742], [3.237, 8.404, 8.398], [8.798, 4.07, 11.69], [9.298, 6.53, 10.618], [1.679, 7.707, 16.644], [2.952, 0.255, 11.66], [7.57, 10.186, 7.697], [8.536, 1.528, 12.259], [2.565, 8.672, 6.924], [1.155, 8.061, 13.837], [9.697, 3.078, 6.854], [8.623, 3.027, 12.946], [6.614, 8.883, 12.538], [9.343, 5.591, 11.931], [2.15, 1.126, 6.323], [9.974, 0.565, 7.761], [9.91, 5.659, 6.731], [6.497, 2.114, 7.084], [3.296, 3.106, 12.818], [7.138, 0.727, 6.513], [7.76, 1.295, 10.84], [8.919, 4.444, 7.202], [8.658, 4.427, 8.821], [4.135, 9.626, 9.026], [7.357, 4.302, 9.802], [5.249, 9.018, 10.052], [8.945, 5.157, 17.735], [6.092, 4.233, 8.699], [3.145, 7.611, 12.083], [2.488, 2.455, 7.219], [8.942, 10.105, 8.579], [6.124, 3.7, 7.156], [1.508, 7.546, 6.441], [8.492, 1.073, 5.668], [10.056, 3.155, 13.718], [8.72, 0.282, 10.029], [0.436, 5.269, 12.257], [3.309, 4.565, 8.685], [6.03, 0.002, 5.568], [0.724, 1.404, 5.591], [8.773, 6.086, 13.409], [3.606, 2.738, 22.742], [5.356, 3.855, 23.023], [0.109, 5.265, 22.541], [5.349, 5.226, 24.492], [2.21, 1.87, 16.555], [7.24, 0.115, 20.515], [7.244, 5.49, 20.525], [7.109, 1.272, 24.132], [7.107, 0.016, 22.551], [8.947, 1.214, 20.849], [1.855, 10.476, 24.504], [9.01, 2.46, 19.318], [7.103, 7.989, 22.733], [5.532, 9.467, 20.72], [1.842, 4.159, 20.934], [5.108, 9.554, 17.431], [5.827, 2.85, 15.093], [5.56, 8.315, 18.971], [0.087, 5.297, 20.421], [3.676, 0.509, 16.717], [3.594, 5.266, 22.541], [10.408, 10.247, 20.412], [8.86, 3.854, 23.026], [8.853, 5.229, 24.493], [1.66, 9.307, 20.702], [2.405, 10.121, 18.088], [8.861, 10.476, 24.503], [5.356, 10.477, 24.506], [5.354, 9.107, 23.033], [3.618, 5.663, 20.301], [3.603, 0.014, 22.549], [10.313, 9.236, 18.547], [0.108, 2.739, 22.744], [3.6, 6.517, 24.127], [1.857, 3.856, 23.029], [1.806, 8.269, 18.671], [0.108, 0.017, 22.545], [0.102, 7.991, 22.736], [5.36, 2.419, 24.552], [1.849, 7.669, 24.556], [8.871, 3.921, 20.892], [6.984, 1.784, 19.335], [7.618, 4.655, 18.6], [3.608, 1.27, 24.132], [8.673, 4.997, 16.118], [8.944, 6.454, 20.597], [9.056, 7.527, 15.513], [1.859, 2.419, 24.56], [5.354, 7.667, 24.554], [10.106, 4.193, 18.478], [5.468, 0.852, 15.599], [7.101, 6.52, 24.122], [1.556, 6.516, 19.829], [7.099, 5.265, 22.537], [6.827, 0.673, 17.287], [8.854, 9.107, 23.029], [0.108, 1.268, 24.133], [7.777, 9.754, 16.11], [6.884, 7.361, 17.757], [8.575, 8.361, 17.457], [7.11, 2.74, 22.739], [8.85, 7.669, 24.553], [9.552, 6.613, 17.985], [3.671, 7.518, 18.986], [1.852, 9.107, 23.03], [3.602, 7.99, 22.742], [5.412, 4.125, 20.813], [6.937, 2.606, 16.744], [1.853, 5.227, 24.503], [8.858, 2.42, 24.559], [8.75, 9.237, 20.962], [0.102, 6.521, 24.126], [9.091, 9.508, 13.778], [7.399, 9.656, 18.741], [4.386, 2.576, 9.848], [3.655, 4.521, 18.785], [4.684, 1.576, 18.124], [5.466, 8.533, 14.976], [2.11, 3.783, 13.756], [3.097, 1.514, 20.234], [5.613, 6.62, 20.25], [0.496, 0.724, 17.258], [4.326, 2.46, 13.816], [0.461, 1.473, 19.416], [5.596, 3.555, 18.284], [7.35, 3.275, 13.839], [0.404, 9.81, 15.591], [2.366, 4.511, 16.62], [4.398, 6.212, 10.406]]}, "structure_after_r2SCAN": {"cell_angstrom": [10.5, 10.5, 30.0], "elements": "O Si O O O Si Si Si Si O O Si O O O O Si O O O O O O Si O Si O O O O O Si O O O O Si O O Si O O Si O Si Si O O O Si Si Si Si O Si Si O Si O O O Si Si O O O O O O O O O O Hf O O O Hf Hf Hf O O O Hf O O O O Hf Hf Hf Hf O Hf Hf O O O O O Hf Hf O O O Hf Hf Hf O O O O O O O Hf O O O O O O O Hf O O Hf Hf Hf O O Hf O O O O Hf O O O O O O Hf Ba O Ba O O Ba O Ba O Tb O O Tb O O Ba Ba", "tags": "10011101111111000001100011010111011110101011100001010001110100000111000122221112212121111111212211222121222122221112111221121212211122112211221211111111111111111", "positions_angstrom": [[4.296, 10.244, 12.251], [4.524, 10.298, 6.104], [1.972, 4.996, 6.65], [3.18, 0.091, 9.953], [8.938, 1.31, 17.367], [9.282, 6.025, 14.798], [3.104, 3.962, 7.22], [1.647, 8.674, 15.162], [5.649, 9.679, 11.546], [0.642, 8.074, 10.94], [3.81, 4.131, 11.587], [1.758, 8.283, 12.16], [2.615, 1.848, 11.787], [7.297, 2.598, 10.062], [4.598, 0.019, 7.742], [3.506, 0.895, 5.44], [0.924, 6.164, 7.115], [7.426, 4.479, 6.497], [9.435, 8.549, 8.814], [4.873, 4.202, 15.935], [6.311, 0.589, 11.042], [1.912, 10.171, 7.045], [0.801, 6.593, 8.684], [9.848, 1.529, 6.448], [3.087, 9.43, 15.044], [0.636, 4.416, 13.435], [3.828, 8.836, 5.879], [1.663, 9.951, 12.148], [4.62, 3.964, 6.553], [0.329, 5.432, 14.674], [6.873, 5.342, 10.811], [10.323, 7.448, 9.703], [3.237, 8.404, 8.398], [8.845, 3.993, 11.48], [9.237, 6.532, 10.494], [1.72, 7.641, 16.433], [2.913, 0.271, 11.613], [7.57, 10.186, 7.697], [8.539, 1.513, 12.209], [2.565, 8.672, 6.924], [1.216, 7.951, 13.679], [9.697, 3.078, 6.854], [8.635, 3.039, 12.814], [6.572, 8.832, 12.484], [9.306, 5.546, 11.76], [2.15, 1.126, 6.323], [9.974, 0.565, 7.761], [9.91, 5.659, 6.731], [6.497, 2.114, 7.084], [3.261, 3.129, 12.674], [7.138, 0.727, 6.513], [7.74, 1.261, 10.816], [8.919, 4.444, 7.202], [8.658, 4.427, 8.821], [4.135, 9.626, 9.026], [7.375, 4.246, 9.814], [5.264, 9.03, 10.021], [8.958, 5.144, 17.476], [6.092, 4.233, 8.699], [3.162, 7.694, 11.823], [2.488, 2.455, 7.219], [8.942, 10.105, 8.579], [6.124, 3.7, 7.156], [1.508, 7.546, 6.441], [8.492, 1.073, 5.668], [10.061, 3.184, 13.579], [8.717, 0.248, 10.032], [0.41, 5.259, 12.07], [3.309, 4.565, 8.685], [6.03, 0.002, 5.568], [0.724, 1.404, 5.591], [8.726, 6.014, 13.221], [3.619, 2.724, 22.45], [5.369, 3.841, 22.731], [0.122, 5.251, 22.249], [5.363, 5.212, 24.2], [2.231, 1.855, 16.216], [7.254, 0.108, 20.24], [7.274, 5.478, 20.25], [7.122, 1.258, 23.841], [7.12, 0.001, 22.259], [8.954, 1.207, 20.559], [1.868, 10.462, 24.213], [9.016, 2.451, 19.033], [7.117, 7.975, 22.442], [5.538, 9.47, 20.434], [1.851, 4.143, 20.64], [5.128, 9.559, 17.185], [5.826, 2.877, 14.882], [5.581, 8.306, 18.715], [0.117, 5.278, 20.147], [3.694, 0.502, 16.421], [3.608, 5.252, 22.25], [10.415, 10.252, 20.134], [8.873, 3.84, 22.734], [8.866, 5.214, 24.201], [1.68, 9.311, 20.406], [2.421, 10.118, 17.8], [8.875, 10.462, 24.211], [5.37, 10.462, 24.214], [5.367, 9.092, 22.741], [3.632, 5.669, 20.036], [3.616, 0.0, 22.257], [10.335, 9.229, 18.27], [0.122, 2.725, 22.452], [3.613, 6.503, 23.835], [1.87, 3.842, 22.738], [1.834, 8.274, 18.445], [0.121, 0.002, 22.253], [0.116, 7.976, 22.445], [5.373, 2.405, 24.261], [1.862, 7.655, 24.264], [8.898, 3.912, 20.599], [6.988, 1.772, 19.056], [7.644, 4.636, 18.334], [3.621, 1.255, 23.841], [8.634, 4.973, 15.87], [8.961, 6.442, 20.293], [9.008, 7.52, 15.256], [1.872, 2.404, 24.268], [5.367, 7.652, 24.263], [10.131, 4.18, 18.182], [5.49, 0.863, 15.346], [7.114, 6.505, 23.83], [1.576, 6.518, 19.58], [7.112, 5.251, 22.245], [6.838, 0.667, 17.023], [8.868, 9.093, 22.737], [0.122, 1.253, 23.841], [7.795, 9.745, 15.849], [6.884, 7.373, 17.44], [8.6, 8.37, 17.201], [7.124, 2.726, 22.447], [8.863, 7.654, 24.262], [9.566, 6.604, 17.688], [3.697, 7.521, 18.727], [1.865, 9.093, 22.738], [3.615, 7.975, 22.451], [5.428, 4.104, 20.516], [6.944, 2.608, 16.497], [1.866, 5.213, 24.212], [8.871, 2.405, 24.268], [8.765, 9.23, 20.67], [0.116, 6.506, 23.835], [9.119, 9.466, 13.544], [7.426, 9.644, 18.472], [4.39, 2.531, 9.796], [3.654, 4.548, 18.52], [4.663, 1.578, 17.847], [5.55, 8.338, 14.94], [2.104, 3.831, 13.61], [3.104, 1.461, 19.957], [5.645, 6.608, 19.965], [0.517, 0.717, 16.974], [4.334, 2.465, 13.601], [0.47, 1.469, 19.13], [5.591, 3.546, 18.07], [7.33, 3.363, 13.619], [0.425, 9.727, 15.357], [2.344, 4.501, 16.42], [4.476, 6.216, 10.317]]}, "notes_on_the_results": {"known_limit": "Where our DFT code holds a lanthanide's 4f shell in the core, it uses pslibrary's PAW files with an added f projector. That projector was set by agreement with VASP, so a repeat in VASP isn't wholly independent. "}, "run_times": ["melt and quench of 2 cells with the learned potential PET-MAD, 64 runs (161 atoms): 2,252 to 5,806 s each on 4 vCPUs (AMD EPYC, Intel Xeon).", "r²SCAN relaxation in our DFT code, 127 runs (161 atoms): 147 to 1,047 s each on 16 vCPUs (AMD EPYC, Intel Xeon).", "HSE06 single point in our DFT code, 4 runs (161 atoms): 501 to 868 s each on 16 vCPUs (AMD EPYC, Intel Xeon)."]}